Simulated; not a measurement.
{"series": "on α-cristobalite SiO₂(101) with 4.9 single silanols per nm²: AsL₃ binds at O–H and loses L as HL", "what_changes": "the ligand L", "about": "These values are gathered from the members' own records, and the series may have further members that aren't given here. A pair of members is compared in the methods that have both. The methods disagree on it if two put it in opposite orders, each by more than any stated margin, and it's otherwise too close to tell if one is within that margin. Signs are counted likewise. A percentage is null where the mean size is within the margin. Agreement between methods doesn't show that they're right.", "quantities": [{"quantity": "the adsorption energy, in eV", "methods_and_checks": ["Plane-wave PAW DFT on slabs in VASP 6.6.1, with no zero-point terms. A learned potential proposed the structures, r²SCAN+rVV10 converged them, and any other method is a single point on those. This sort of step missed our check against measurements. Against 4 measured apparent activation energies, of silanes with silica's OH and of water with Al–CH₃, with zero-point terms added, r²SCAN+rVV10 was off by 0.27 eV on average (31% of their mean size), and too low in 2. On the same structures the error was 0.26 eV (30%) in HSE06-D3(BJ), 0.28 eV (33%) in rev-vdW-DF2, 0.48 eV (56%) in RPBE. Of 5 differences over 0.3 eV between those cases, r²SCAN+rVV10 had the right sign in 3, and was off by 0.45 eV (55%) on average. One reference was measured in supercritical CO₂, and one is our slope through two measured rates. No barrier of a metal precursor, or on a nitride, was checked. As a rough test of energies, one molecule's ligand exchanges in r²SCAN+rVV10 released this share of a whole cycle's measured heat, which includes the film's condensation: 72% for Al₂O₃. These checks, and any counts of repeated searches, are from calculations in our DFT code, another code. On our DFT code's structures for 81 cases, VASP's barriers and energies differed from that code's by a mean 0.016 eV in r²SCAN+rVV10 (1.4% of their mean size), by 0.009 eV or less in HSE06-D3(BJ) and RPBE (under 1%), and by 0.031 eV in rev-vdW-DF2 (3%). In the 38 quickest of 64 cases that were repeated whole, r²SCAN+rVV10's values differed by a median 0.013 eV (1%). But three of those searches ended with another path or site, and had values up to fourfold, or 1.5 eV, apart. RPBE has no dispersion term, so can put a state that dispersion binds, as it does a large adsorbed molecule, far too high. The methods' agreement is therefore also counted without it. A value “on a cluster” is a hybrid's on the slab, corrected to the named method on a cluster that is cut from it, and so isn't independent of that hybrid's."], "members": [{"member": "Cl", "r²SCAN+rVV10": -0.57, "CCSD(T) on a cluster": -0.61, "HSE06-D3(BJ)": -0.64, "rev-vdW-DF2": -0.52, "RPBE": 0.14, "ωB97M-V on a cluster": -0.63}, {"member": "NMe₂", "note": "Its own record lists a doubt.", "r²SCAN+rVV10": -0.98, "HSE06-D3(BJ)": -1.0, "rev-vdW-DF2": -0.9, "RPBE": 0.27, "ωB97M-V on a cluster": -1.01}], "agreement": {"margin": 0.03, "all methods but CCSD(T) on a cluster and RPBE and ωB97M-V on a cluster": {"on_each_member's_sign": {"agree": 2, "disagree": 0}, "on_each_pair's_order": {"agree": 1, "disagree": 0}}, "all methods": {"on_each_member's_sign": {"agree": 0, "disagree": 2}, "on_each_pair's_order": {"agree": 0, "disagree": 1}}, "HSE06-D3(BJ) against r²SCAN+rVV10": {"on_each_member's_sign": {"agree": 2, "disagree": 0}, "on_each_pair's_order": {"agree": 1, "disagree": 0}, "mean_difference": -0.045, "mean_absolute_difference_as_percent_of_the_mean_size": 5.8, "mean_absolute_difference_in_changes_between_members_as_percent_of_their_mean_size": 12.2}, "rev-vdW-DF2 against r²SCAN+rVV10": {"on_each_member's_sign": {"agree": 2, "disagree": 0}, "on_each_pair's_order": {"agree": 1, "disagree": 0}, "mean_difference": 0.065, "mean_absolute_difference_as_percent_of_the_mean_size": 8.4, "mean_absolute_difference_in_changes_between_members_as_percent_of_their_mean_size": 7.3}, "RPBE against r²SCAN+rVV10": {"on_each_member's_sign": {"agree": 0, "disagree": 2}, "on_each_pair's_order": {"agree": 0, "disagree": 1}, "mean_difference": 0.98, "mean_absolute_difference_as_percent_of_the_mean_size": 126.5, "mean_absolute_difference_in_changes_between_members_as_percent_of_their_mean_size": 131.7}, "ωB97M-V on a cluster against r²SCAN+rVV10": {"on_each_member's_sign": {"agree": 2, "disagree": 0}, "on_each_pair's_order": {"agree": 1, "disagree": 0}, "mean_difference": -0.045, "mean_absolute_difference_as_percent_of_the_mean_size": 5.8, "mean_absolute_difference_in_changes_between_members_as_percent_of_their_mean_size": 7.3}}}, {"quantity": "the reaction energy, in eV", "methods_and_checks": ["Plane-wave PAW DFT on slabs in VASP 6.6.1, with no zero-point terms. A learned potential proposed the structures, r²SCAN+rVV10 converged them, and any other method is a single point on those. This sort of step missed our check against measurements. Against 4 measured apparent activation energies, of silanes with silica's OH and of water with Al–CH₃, with zero-point terms added, r²SCAN+rVV10 was off by 0.27 eV on average (31% of their mean size), and too low in 2. On the same structures the error was 0.26 eV (30%) in HSE06-D3(BJ), 0.28 eV (33%) in rev-vdW-DF2, 0.48 eV (56%) in RPBE. Of 5 differences over 0.3 eV between those cases, r²SCAN+rVV10 had the right sign in 3, and was off by 0.45 eV (55%) on average. One reference was measured in supercritical CO₂, and one is our slope through two measured rates. No barrier of a metal precursor, or on a nitride, was checked. As a rough test of energies, one molecule's ligand exchanges in r²SCAN+rVV10 released this share of a whole cycle's measured heat, which includes the film's condensation: 72% for Al₂O₃. These checks, and any counts of repeated searches, are from calculations in our DFT code, another code. On our DFT code's structures for 81 cases, VASP's barriers and energies differed from that code's by a mean 0.016 eV in r²SCAN+rVV10 (1.4% of their mean size), by 0.009 eV or less in HSE06-D3(BJ) and RPBE (under 1%), and by 0.031 eV in rev-vdW-DF2 (3%). In the 38 quickest of 64 cases that were repeated whole, r²SCAN+rVV10's values differed by a median 0.013 eV (1%). But three of those searches ended with another path or site, and had values up to fourfold, or 1.5 eV, apart. RPBE has no dispersion term, so can put a state that dispersion binds, as it does a large adsorbed molecule, far too high. The methods' agreement is therefore also counted without it. A value “on a cluster” is a hybrid's on the slab, corrected to the named method on a cluster that is cut from it, and so isn't independent of that hybrid's."], "members": [{"member": "Cl", "r²SCAN+rVV10": 0.01, "HSE06-D3(BJ)": -0.09, "rev-vdW-DF2": 0.04, "RPBE": 0.39}, {"member": "NMe₂", "note": "Its own record lists a doubt.", "r²SCAN+rVV10": -0.94, "HSE06-D3(BJ)": -1.03, "rev-vdW-DF2": -0.91, "RPBE": -0.38}], "agreement": {"margin": 0.03, "all methods but RPBE": {"on_each_member's_sign": {"agree": 1, "disagree": 1}, "on_each_pair's_order": {"agree": 1, "disagree": 0}}, "all methods": {"on_each_member's_sign": {"agree": 1, "disagree": 1}, "on_each_pair's_order": {"agree": 1, "disagree": 0}}, "HSE06-D3(BJ) against r²SCAN+rVV10": {"on_each_member's_sign": {"agree": 1, "disagree": 0, "too_close_to_tell": 1}, "on_each_pair's_order": {"agree": 1, "disagree": 0}, "mean_difference": -0.095, "mean_absolute_difference_as_percent_of_the_mean_size": 20.0, "mean_absolute_difference_in_changes_between_members_as_percent_of_their_mean_size": 1.1}, "rev-vdW-DF2 against r²SCAN+rVV10": {"on_each_member's_sign": {"agree": 1, "disagree": 0, "too_close_to_tell": 1}, "on_each_pair's_order": {"agree": 1, "disagree": 0}, "mean_difference": 0.03, "mean_absolute_difference_as_percent_of_the_mean_size": 6.3, "mean_absolute_difference_in_changes_between_members_as_percent_of_their_mean_size": 0.0}, "RPBE against r²SCAN+rVV10": {"on_each_member's_sign": {"agree": 1, "disagree": 0, "too_close_to_tell": 1}, "on_each_pair's_order": {"agree": 1, "disagree": 0}, "mean_difference": 0.47, "mean_absolute_difference_as_percent_of_the_mean_size": 98.9, "mean_absolute_difference_in_changes_between_members_as_percent_of_their_mean_size": 18.9}}}]}